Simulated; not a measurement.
{"formula": "CsBiHgCl6", "space_group": "P312", "property": "band gap", "method": {"name": "HSE06, without phonons or spin–orbit coupling, but for the values that name the coupling", "program": "dft", "known_error": "In our tests on 56 compounds of Tl, Pb or Bi, HSE06 without spin–orbit coupling missed the measured gap by 0.5 eV on average, and was usually too wide."}, "notes": ["HSE06's band edges were sought on its k-mesh, at points where the ground state's bands lie at or near their edges, and where its own levels pointed to a narrower gap. So a place that symmetry doesn't fix is usually taken from those bands, and is only rough.", "The change that spin–orbit coupling makes to the gap is from HSE06 made self-consistent with it.", "In our tests on 16 gaps under 4 eV, HSE06 with the coupling was 0.2 eV narrower than measured on average, and it can be 1 eV narrower in an ionic crystal.", "Coordinates of k are in the reciprocal axes of the conventional cell."], "structure": {"cell": {"a": 7.022, "c": 7.468}, "sites": [["Cs", "1a", 0, 0, 0], ["Bi", "1d", "1/3", "2/3", 0.5], ["Hg", "1f", "2/3", "1/3", 0.5], ["Cl", "6l", 0.3813, 0.0045, 0.7103]], "relaxed_in": "r²SCAN+rVV10", "starting_structure": "a calculated one from the Alexandria database"}, "values": {"band_gap_eV": 4.11, "gap_type": "indirect", "valence_top_at": "near k = (0.67, −0.33, 0.47)", "conduction_bottom_at": "Γ", "least_direct_gap_eV": 4.33, "least_direct_gap_at": "Γ", "band_gap_with_spin_orbit_eV": 3.87, "gap_type_with_spin_orbit": "direct, or nearly so", "least_direct_gap_with_spin_orbit_eV": 3.87}, "ground_state": {"method": "r²SCAN+rVV10", "program": "dft", "energy_above_hull_meV_per_atom": 53, "band_gap_eV": 3.38, "band_gap_with_spin_orbit_eV": 3.32, "magnetic_order": "none"}, "run_times": {"this_property": ["HSE06 single point with band energies, 2 runs (9 atoms, 3×3×3 k-mesh): 14 s (bands at 1 k-point) and 34 s (bands at 5 k-points) on 16 vCPUs (Intel Xeon).", "HSE06+SOC single point with band energies (9 atoms, 3×3×3 k-mesh, bands at 1 k-point): 1.9 min on 16 vCPUs (Intel Xeon).", "Together these used 43 vCPU-minutes."]}}